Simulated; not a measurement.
{"formula": "Cr2GeC", "space_group": "P6_3/mmc", "property": "electric field gradients and quadrupole couplings", "method": {"name": "r²SCAN", "program": "dft", "known_error": "In our tests on 74 crystals, none a known magnet or with a U, 83 quadrupole couplings lay typically 10% from the measured ones, but small ones can be far off, and in four salts with nearly degenerate d orbitals Fe's Mössbauer splittings were mostly 1.6 to 3 times too large."}, "notes": ["The gradients are for atoms at rest. Vzz is the tensor's principal value of largest size. A coupling is the size of eQVzz/h, for the isotope's tabulated quadrupole moment Q (Stone, IAEA, INDC(NDS)-0833, 2021).", "The gradients are those of the magnetic state, whose order, uneven filling of the orbitals or slight distortion can give a site a gradient or an asymmetry that the structure's symmetry forbids. Where it makes a site's atoms differ, the largest is given. An NQR line leaves out the hyperfine field of that order, which would split it.", "The remaining notes are on the crystal's structure and ground state.", "r²SCAN can give a metal moments that are too large, or that the real one lacks, and can choose the wrong order."], "caution": "Some of these results are doubtful; see the notes after them.", "values": {"sites": {"Cr": {"Vzz_1e21_V_per_m2": 0.26, "asymmetry": 0.0, "Vzz_axis": "along c", "isotope": "53Cr", "quadrupole_coupling_size_MHz": 0.928, "highest_NQR_line_MHz": 0.464}, "Ge": {"Vzz_1e21_V_per_m2": -19.3, "asymmetry": 0.0, "isotope": "73Ge", "quadrupole_coupling_size_MHz": 91.2, "highest_NQR_line_MHz": 15.2}, "C": {"Vzz_1e21_V_per_m2": 0.22, "asymmetry": 0.0}}}, "structure": {"cell": {"a": 3.024, "c": 12.037}, "sites": [["Cr", "4f", "1/3", "2/3", 0.5851], ["Ge", "2c", "1/3", "2/3", 0.25], ["C", "2a", 0, 0, 0]], "relaxed_in": "r²SCAN", "starting_structure": "a calculated one from the Materials Project"}, "ground_state": {"method": "r²SCAN", "program": "dft", "energy_above_hull_meV_per_atom": 0, "magnetic_order": "antiferromagnetic"}, "notes_on_the_results": {"notes": ["By Löwdin's projections, Cr's d orbitals hold 5.01 electrons, and dxy + dx²−y² − (dxz + dyz)/2 − dz² is +0.01, with z along the axis of Vzz. These counts move charge from anions to cations, so they compare only between sites with like neighbours, and to about 0.03 electron. A positive imbalance makes Vzz more positive, but uneven p orbitals, which aren't counted, often outweigh it.", "At Ge and C, a coarser mesh of k-points may change the gradient by up to a quarter, or by 0.04 × 10²¹ V/m² where it is small."]}, "run_times": {"this_property": ["r²SCAN single point with electric field gradients, 2 runs (8 atoms, spin-polarised): 35 s (5,103 k-points) and 45 s (2,646 k-points) on 16 vCPUs.", "r²SCAN single point (8 atoms, 1,024 k-points, spin-polarised): 36 s on 4 vCPUs (AMD EPYC).", "Together these used 24 vCPU-minutes."]}}